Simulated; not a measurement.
{"formula": "Zr0.25Sc0.75B12", "space_group": "Fm-3m", "property": "random alloy", "of": {"alloy": "Zr1-xScxB12", "x": 0.75}, "method": {"name": "r²SCAN on a special quasirandom cell of 104 atoms, at 0 K and without the entropy of mixing", "program": "The DFT code, and icet 4.0 for the arrangement", "known_error": "We have no test on such alloys, and in our tests on eight alloys of two metals, the mixing energy missed the measured or fitted one by 17 meV per atom on average, and by 48 in Cu–Au."}, "notes": ["In our tests two codes' mixing energies differed by up to 1.3 meV per atom, which here would be 0.09 eV in the interaction parameter.", "Neither end member was found to have moments, and the cell was calculated without spin.", "The cell holds only 2 Zr atoms, so it is a rough stand-in for a random alloy.", "The distances are means over each shared site's 24 nearest atoms.", "The formation energy is relative to hcp Sc (ferromagnetic in r²SCAN, unlike the real metal; the moments lower that metal by about 40 meV per Sc atom), ω-Zr (lower in r²SCAN than its usual form) and α-rhombohedral B."], "values": {"mixing_energy_meV_per_atom": -1.6, "interaction_parameter_eV_per_shared_site": -0.114, "formation_energy_eV_per_atom": -0.229, "density_g_per_cm3": 3.06, "volume_Å3_per_atom": 7.77, "volume_above_vegards_law_percent": -0.3, "mean_nearest_neighbour_distances_Å": {"Zr–B": 2.75, "Sc–B": 2.75}}, "structure": {"cell": {"a": 7.391}, "sites": [[{"Zr": 0.25, "Sc": 0.75}, "4a", 0, 0, 0], ["B", "48i", 0.5, 0.169, 0.169]], "relaxed_in": "r²SCAN", "starting_structure": "one between the relaxed ZrB12 and ScB12, both begun in the structure of ZrB12, which is a measured one from the Crystallography Open Database"}, "ground_state": {"method": "r²SCAN", "program": "dft", "energy_above_hull_meV_per_atom": 3}, "notes_on_the_results": {"notes": ["By a learned potential, ScB12 would distort in this structure and gain 14 meV per atom. Its energy and volume leave that out, while the alloy's cell was free to distort, so the mixing energy may be too low, and the departure from Vegard's law may be the distortion's.", "Among measured and predicted phases the hull is of ScB12 (Fm-3m), B and ZrB2 (P6/mmm), and lies 5 meV per atom below the end members in this structure, from which the mixing energy is taken.", "The mixing energy takes the end members on the cell's own k-points, and would be −0.5 meV per atom with them on their usual meshes. In our tests on small cells of metals, the k-points left errors of up to 4 meV per atom in the mixing energy.", "The structure is the supercell's average, in ZrB12's symmetry, and the atoms lie up to 0.25 Å from its sites. A learned potential took the relaxation's first steps, and DFT finished it."]}, "run_times": {"this_property": ["r²SCAN single point, 4 runs (13 atoms): from 4 s (7×7×7 k-mesh, light settings) to 10 s (1,024 k-points) on 4 vCPUs, summing to 27 s.", "r²SCAN relaxation (13 atoms, 7×7×7 k-mesh, 5 steps): 6 s on 4 vCPUs (AMD EPYC).", "r²SCAN single point with band energies (13 atoms, 432 k-points, bands at 83 k-points): 6 s on 4 vCPUs (AMD EPYC).", "The learned potential PET-MAD, first guess at the structure, which DFT may not use (13 atoms): 12 s on 4 vCPUs (Intel Xeon).", "r²SCAN single point, 6 runs (13 atoms): from 3 s (7×7×7 k-mesh, spin-polarised, light settings) to 10 s (10×10×10 k-mesh) on 4 vCPUs (AMD EPYC), summing to 35 s.", "r²SCAN single point (104 atoms, 5×5×5 k-mesh): 2.3 min on 16 vCPUs (AMD EPYC).", "r²SCAN relaxation (13 atoms, 7×7×7 k-mesh, 4 steps): 5 s on 4 vCPUs (AMD EPYC).", "r²SCAN relaxation (104 atoms, 48 k-points, 7 steps): 2.4 min on 16 vCPUs (AMD EPYC).", "r²SCAN single point with band energies (13 atoms, 432 k-points, bands at 83 k-points): 9 s on 4 vCPUs (AMD EPYC).", "The learned potential PET-MAD, relaxations of the shaken end members, with the choice of their supercell (104 atoms): 63 s on 4 vCPUs (Intel Xeon).", "icet and the learned potential PET-MAD, search for a special quasirandom structure, and its relaxation to start DFT from (104 atoms): 93 s on 4 vCPUs (Intel Xeon).", "Together these used 93 vCPU-minutes.", "Its runs, timed or not, include those on its pure end members."]}}